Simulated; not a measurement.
{"material": "amorphous SiO₂/largely crystalline HfO₂ with an oxide layer of Pr, at 3.6×10¹⁴ cations/cm²", "family": "thinner and thicker dipole layers between amorphous silica and largely crystalline hafnia", "design": {"dopant": "Pr", "codopant": null, "share": 50, "cations": 4}, "added_cations_1e14_per_cm2": {"Pr": 3.63}, "method": "Learned potentials made this structure. NEP89 quenched the two films, and PET-MAD relaxed them, and then, with every mass set to 25 u, melted the middle of the stack at 5000 K, held it at 3200 K for 4.5 ps, cooled it to 1400 K in 9 ps and then to 100 K, and relaxed it. r²SCAN in our DFT code at 500 eV (PAW, Γ point, dipole correction) then relaxed it for up to 12 steps, towards 0.12 eV/Å. Atoms tagged 0 stayed where the potentials put them, and those tagged 2 moved as one body. The undoped stacks' and crystalline oxides' values were calculated beforehand in our DFT code, with the same PAW files. A threshold shift is the vacuum step of a blank, which is the same stack with a layer of HfO₂, less this stack's. The learned potential is poor for open 4f shells, so it melted La in place of Pr, and only the DFT relaxation tells the two apart. There Pr is trivalent, with its 4f electrons held in the core, so their levels are left out of the gap. The blank's layer has as many cations as this one. What HSE06 adds to the blank is taken from a blank with eight. No cell was tested for whether bonds still join the silica to the hafnia.", "check_against_measurements": "At this dose the method failed its check. With La, Al and Y, mean shifts from the blank were 0.165 V off, where predicting no shift gives 0.166, though the three came out in the measured order. From the stack with no layer, which wasn't the check's zero, they were 0.05 V off. The measured values were interpolated or scaled from other doses, and the other elements and quantities are unchecked at this one. No measured shift was compared for Pr.", "limits": "There is no silicon channel, gate metal or fixed charge, and the layer was put at the interface by hand. The potentials have no explicit long-range electrostatics. PET-MAD's energies favour large dipoles more than r²SCAN's do, so it probably exaggerates differences between layers. The slab's free faces can set its gap. The melt's height is fixed by an assumed volume for each oxide, which the added thickness mostly repeats.", "note": "This is one small glass. Its step scatters from glass to glass by 0.6 to 1.2 V, depending on the layer, so only the mean of many is a prediction. A state's shares are as our DFT code divides it among the atoms, and another division would give other shares.", "caution": "Some of these results are doubtful; see the notes after them.", "zero_of_the_shifts": "The blank only adds HfO₂ to HfO₂, which should shift nothing, yet its vacuum step lies 0.21 ± 0.05 V from that of the stack with no layer, for an unknown cause. So the zero of these shifts is unsure by about that much, and those from the blank were mostly more negative than the measured ones.", "threshold_shift_of_all_cells_V": {"mean": -0.309, "standard_error": 0.072, "cells": 127, "mean_from_the_stack_with_no_layer": -0.095}, "r2SCAN": {"vacuum_step_hafnia_less_silica_eV": -1.532, "slab_gap_eV": 4.289, "highest_filled_state_shares": {"O": 0.96, "Si": 0.03, "Hf": 0.01, "Pr": 0.01}, "lowest_empty_state_shares": {"O": 0.39, "Si": 0.0, "Hf": 0.61, "Pr": 0.0}, "threshold_shift_V": -0.0, "largest_force_left_eV_per_angstrom": 0.157, "dopants": {"Pr": {"effective_coordination_number": 5.82, "oxygen_bond_angstrom": 2.46, "share_of_its_oxygens_on_Si": 0.5, "share_of_its_oxygens_on_Hf": 0.61}}, "Si_O_Si_bridges": 42, "oxygens_on_one_Si": 12, "O_O_bonds": 0}, "structure_from_the_learned_potentials": {"cell_angstrom": [10.5, 10.5, 28.0], "elements": "O O O O O O Si O Si Si Si O O O O O Si Si Si O O O O O O Si Si Si O O O Si O O O O Si O O O O Si O O O O Si Si O O Si Si O O Si O O O O O Si Si Si Si O O O Si O O O Si O O Hf O O Hf Hf Hf O O O Hf O O O O Hf O O O Hf O O Hf O O O O Hf O Hf O O Hf O O O O O O Hf Hf Hf O Hf Hf O O O Hf Hf O Hf O O O Hf O Hf O O O O O O O O Hf Hf O O Hf Pr Pr Pr O O Pr O O O O", "tags": "0100011001001011101011011001110111101000011011110111000011000001101010102222111211211221221221212221112212222111221111111222111212112121212222111111111111", "positions_angstrom": [[2.609, 7.785, 8.223], [7.606, 2.57, 10.677], [5.663, 5.964, 8.44], [4.306, 8.141, 6.275], [8.296, 1.01, 6.112], [7.768, 8.439, 12.001], [9.131, 8.228, 12.946], [8.242, 5.737, 7.435], [5.286, 4.387, 8.374], [1.748, 2.923, 15.862], [10.488, 8.053, 6.389], [6.395, 3.799, 7.365], [5.49, 2.451, 12.232], [2.153, 3.563, 5.655], [5.474, 3.85, 9.909], [1.117, 9.663, 9.532], [2.44, 3.745, 11.736], [8.825, 5.439, 5.949], [1.268, 8.115, 9.06], [3.838, 4.085, 7.712], [4.78, 1.043, 10.123], [1.691, 6.857, 13.053], [0.274, 1.742, 5.945], [9.768, 0.805, 10.696], [4.647, 8.079, 13.592], [6.728, 1.001, 6.442], [0.624, 3.317, 6.189], [4.284, 8.909, 12.29], [7.501, 7.2, 9.752], [0.012, 8.618, 12.176], [6.477, 1.127, 8.07], [5.773, 0.213, 9.18], [2.954, 3.278, 14.861], [6.956, 9.9, 9.951], [2.956, 2.172, 11.756], [6.797, 8.0, 7.459], [0.876, 3.292, 9.317], [1.538, 8.068, 5.871], [9.853, 0.628, 8.139], [2.889, 5.972, 6.2], [6.051, 10.086, 6.018], [1.432, 7.873, 11.872], [1.349, 1.735, 9.309], [4.785, 4.361, 5.295], [5.34, 8.259, 11.14], [2.014, 4.084, 10.175], [4.373, 1.399, 11.653], [0.28, 0.529, 9.448], [9.567, 6.902, 5.651], [10.012, 3.361, 10.231], [6.896, 8.443, 10.645], [9.144, 2.266, 11.121], [9.976, 4.324, 5.619], [4.895, 9.647, 8.34], [7.15, 6.618, 8.252], [6.222, 2.207, 5.458], [1.181, 4.041, 12.746], [1.236, 7.209, 10.39], [7.487, 4.775, 5.186], [0.604, 3.731, 7.743], [3.409, 4.463, 6.178], [5.507, 8.925, 7.021], [6.265, 3.812, 5.744], [6.367, 3.472, 11.248], [2.745, 8.832, 11.765], [0.049, 7.833, 8.041], [8.911, 6.681, 13.363], [2.859, 7.511, 6.64], [9.2, 2.36, 12.737], [9.984, 9.557, 6.04], [4.508, 0.027, 12.493], [9.77, 0.587, 6.532], [8.917, 3.557, 20.8], [1.924, 8.808, 20.807], [7.168, 10.222, 21.285], [3.668, 1.162, 22.814], [0.041, 2.139, 18.756], [2.413, 5.333, 14.034], [3.815, 5.974, 17.411], [5.419, 2.309, 22.388], [0.194, 9.362, 19.058], [3.598, 2.07, 19.017], [3.673, 8.853, 22.765], [6.942, 0.716, 17.229], [1.772, 6.822, 17.593], [1.921, 6.086, 20.997], [7.17, 6.413, 22.81], [7.376, 1.73, 15.517], [7.169, 4.972, 21.284], [1.92, 3.558, 20.803], [7.221, 2.208, 18.569], [5.422, 3.555, 20.801], [3.669, 10.221, 21.289], [7.264, 7.464, 18.818], [8.919, 8.806, 20.804], [7.256, 5.886, 17.373], [0.171, 6.412, 22.812], [5.418, 0.834, 21.0], [7.17, 1.163, 22.81], [1.76, 4.15, 17.045], [0.173, 5.688, 17.13], [0.185, 4.738, 19.104], [8.918, 2.31, 22.385], [3.671, 3.604, 22.759], [3.566, 4.705, 12.433], [1.922, 7.557, 22.389], [1.92, 0.836, 20.999], [0.169, 1.164, 22.812], [3.671, 6.411, 22.81], [0.297, 2.664, 15.232], [9.21, 7.095, 17.334], [3.806, 7.422, 18.893], [0.17, 10.223, 21.288], [3.67, 4.972, 21.284], [8.833, 8.816, 18.521], [6.808, 4.648, 12.256], [5.308, 3.245, 18.714], [1.795, 3.066, 18.785], [7.183, 4.725, 19.114], [3.796, 5.769, 15.388], [8.919, 9.263, 14.137], [5.42, 7.558, 22.386], [1.92, 2.309, 22.387], [0.169, 8.854, 22.763], [5.52, 8.495, 18.67], [5.537, 7.059, 17.121], [3.683, 9.928, 19.217], [8.92, 0.833, 20.997], [2.058, 8.57, 18.634], [5.418, 8.806, 20.801], [3.648, 0.547, 17.542], [7.142, 10.0, 19.124], [5.42, 6.084, 20.995], [7.05, 5.322, 15.303], [7.167, 8.855, 22.76], [3.657, 4.648, 19.065], [7.17, 3.606, 22.762], [5.124, 1.959, 16.975], [0.167, 3.605, 22.759], [0.169, 4.973, 21.285], [8.92, 7.558, 22.388], [8.92, 6.085, 20.998], [5.38, 9.904, 17.162], [8.961, 3.325, 18.752], [6.371, 6.617, 13.51], [9.54, 4.46, 13.809], [9.368, 0.808, 14.785], [5.434, 4.529, 17.196], [2.114, 1.754, 16.932], [5.521, 3.392, 15.066], [0.624, 5.481, 15.18], [2.401, 9.594, 17.025], [8.628, 10.137, 16.978], [8.943, 4.445, 17.081]]}, "structure_after_r2SCAN": {"cell_angstrom": [10.5, 10.5, 28.0], "elements": "O O O O O O Si O Si Si Si O O O O O Si Si Si O O O O O O Si Si Si O O O Si O O O O Si O O O O Si O O O O Si Si O O Si Si O O Si O O O O O Si Si Si Si O O O Si O O O Si O O Hf O O Hf Hf Hf O O O Hf O O O O Hf O O O Hf O O Hf O O O O Hf O Hf O O Hf O O O O O O Hf Hf Hf O Hf Hf O O O Hf Hf O Hf O O O Hf O Hf O O O O O O O O Hf Hf O O Hf Pr Pr Pr O O Pr O O O O", "tags": "0100011001001011101011011001110111101000011011110111000011000001101010102222111211211221221221212221112212222111221111111222111212112121212222111111111111", "positions_angstrom": [[2.609, 7.785, 8.223], [7.72, 2.74, 10.701], [5.663, 5.964, 8.44], [4.306, 8.141, 6.275], [8.296, 1.01, 6.112], [8.317, 8.489, 11.732], [9.408, 8.105, 12.902], [8.242, 5.737, 7.435], [5.286, 4.387, 8.374], [2.5, 2.571, 15.442], [10.488, 8.053, 6.389], [6.395, 3.799, 7.365], [5.668, 2.387, 12.227], [2.153, 3.563, 5.655], [5.527, 3.838, 9.903], [1.109, 9.663, 9.547], [2.688, 3.653, 11.502], [8.825, 5.439, 5.949], [1.271, 8.12, 9.071], [3.838, 4.085, 7.712], [4.97, 0.905, 10.205], [2.176, 6.767, 12.954], [0.274, 1.742, 5.945], [9.807, 0.856, 10.692], [4.856, 8.056, 13.705], [6.728, 1.001, 6.442], [0.624, 3.317, 6.189], [4.561, 8.885, 12.39], [7.593, 7.12, 9.726], [0.42, 8.682, 12.511], [6.477, 1.127, 8.07], [5.878, 0.131, 9.162], [3.645, 3.052, 14.426], [7.124, 9.818, 9.808], [3.124, 2.065, 11.616], [6.797, 8.0, 7.459], [0.96, 3.271, 9.262], [1.538, 8.068, 5.871], [9.853, 0.628, 8.139], [2.889, 5.972, 6.2], [6.051, 10.086, 6.018], [1.75, 7.881, 11.918], [1.388, 1.706, 9.255], [4.785, 4.361, 5.295], [5.699, 8.292, 11.316], [2.183, 4.028, 9.996], [4.545, 1.315, 11.693], [0.295, 0.533, 9.429], [9.567, 6.902, 5.651], [10.147, 3.414, 10.223], [7.174, 8.42, 10.619], [9.245, 2.358, 11.087], [9.976, 4.324, 5.619], [4.895, 9.647, 8.34], [7.15, 6.618, 8.252], [6.222, 2.207, 5.458], [1.561, 3.994, 12.612], [1.291, 7.292, 10.459], [7.487, 4.775, 5.186], [0.604, 3.731, 7.743], [3.409, 4.463, 6.178], [5.507, 8.925, 7.021], [6.265, 3.812, 5.744], [6.41, 3.555, 11.264], [3.062, 8.826, 11.724], [0.049, 7.833, 8.041], [9.268, 6.529, 13.145], [2.859, 7.511, 6.64], [9.419, 2.409, 12.688], [9.984, 9.557, 6.04], [4.705, 0.017, 12.646], [9.77, 0.587, 6.532], [9.784, 3.121, 20.377], [2.792, 8.372, 20.384], [8.035, 9.786, 20.862], [4.535, 0.726, 22.391], [0.924, 1.75, 18.35], [3.021, 5.18, 13.736], [4.69, 5.614, 17.004], [6.286, 1.873, 21.965], [1.076, 8.986, 18.656], [4.473, 1.641, 18.609], [4.54, 8.417, 22.342], [7.814, 0.379, 16.74], [2.684, 6.453, 17.21], [2.788, 5.65, 20.574], [8.038, 5.977, 22.386], [8.197, 1.451, 15.109], [8.036, 4.536, 20.861], [2.787, 3.122, 20.38], [8.089, 1.829, 18.121], [6.29, 3.119, 20.378], [4.536, 9.785, 20.866], [8.094, 7.096, 18.391], [9.786, 8.37, 20.38], [8.123, 5.5, 17.041], [1.038, 5.977, 22.389], [6.285, 0.399, 20.577], [8.037, 0.727, 22.387], [2.528, 3.777, 16.65], [1.03, 5.37, 16.887], [1.033, 4.334, 18.735], [9.786, 1.874, 21.962], [4.538, 3.168, 22.336], [3.887, 4.616, 12.008], [2.789, 7.121, 21.966], [2.787, 0.4, 20.576], [1.036, 0.728, 22.389], [4.538, 5.975, 22.387], [1.032, 2.23, 14.902], [10.084, 6.776, 16.998], [4.735, 7.025, 18.452], [1.037, 9.787, 20.865], [4.537, 4.536, 20.86], [9.705, 8.503, 18.095], [6.757, 4.649, 12.404], [6.165, 2.836, 18.284], [2.69, 2.66, 18.359], [8.06, 4.314, 18.724], [4.714, 5.426, 14.919], [8.882, 8.981, 14.132], [6.288, 7.122, 21.962], [2.787, 1.873, 21.964], [1.036, 8.418, 22.34], [6.398, 8.164, 18.212], [6.425, 6.757, 16.55], [4.567, 9.529, 18.772], [9.787, 0.397, 20.574], [2.943, 8.208, 18.215], [6.285, 8.371, 20.378], [4.518, 0.172, 17.08], [7.982, 9.616, 18.699], [6.288, 5.648, 20.572], [7.881, 4.947, 15.015], [8.034, 8.419, 22.337], [4.469, 4.233, 18.629], [8.037, 3.17, 22.338], [5.961, 1.63, 16.54], [1.034, 3.169, 22.336], [1.036, 4.537, 20.862], [9.787, 7.122, 21.965], [9.788, 5.649, 20.574], [6.257, 9.557, 16.691], [9.84, 2.906, 18.33], [6.701, 6.674, 13.854], [10.003, 4.397, 13.844], [10.037, 0.532, 14.178], [6.28, 4.222, 16.859], [3.02, 1.422, 16.478], [6.232, 3.168, 14.615], [1.343, 5.243, 14.957], [3.259, 9.215, 16.605], [9.562, 9.896, 16.624], [9.802, 4.117, 16.689]]}, "notes_on_the_results": {"known_limit": "Where our DFT code holds a lanthanide's 4f shell in the core, it uses pslibrary's PAW files with an added f projector. That projector was set by agreement with VASP, so a repeat in VASP isn't wholly independent. "}, "run_times": ["melt and quench of 2 cells with the learned potential PET-MAD, 64 runs (154 atoms): 2,975 to 7,373 s each on 4 vCPUs (AMD EPYC, Intel Xeon).", "r²SCAN relaxation in our DFT code, 128 runs (154 atoms): 126 to 710 s each on 16 vCPUs (AMD EPYC, Intel Xeon).", "HSE06 single point in our DFT code, 4 runs (154 atoms): 412 to 942 s each on 16 vCPUs (AMD EPYC, Intel Xeon)."]}